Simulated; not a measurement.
{"material": "GaSe on PtO₂", "family": "stacked monolayers of unlike semiconductors", "design": {"first": "PtO2", "second": "GaSe"}, "what": "The band offsets of one monolayer on another. The barrier for an electron is the second sheet's conduction edge less the first's, and for a hole the first's valence edge less the second's. Where a sheet's two faces are of different elements, the one named last faces the other sheet. A polar sheet's free structure may be given either way up. No sheet's stability was tested. Structures are Cartesian, in Å.", "method": "Each free sheet is relaxed in r²SCAN+rVV10 within its structure type, after a rough relaxation in PBEsol. Its band edges against the vacuum are HSE06's, with r²SCAN's shift by spin–orbit coupling. A slightly strained common cell, relaxed in r²SCAN+rVV10, adds the dipole that joining makes. It stands for a twisted or incommensurate stack, on which the spacing and binding depend. The sheets' mixing of states and screening of each other are left out, as are excitons, and an alloy is one ordered cell. All is in VASP, without spin polarisation.", "check_against_measurements": {"summary": "No barrier for electrons was scored against a measurement in this family. Five between dichalcogenides of Mo, W or Pt were missed by 0.07 eV on average (Baranowski 2017, Li 2021, Catanzaro 2023, Zhao 2024, Zhang 2025). The one that was found for another sheet, from MoS₂ into BN, is converted from two measurements for holes that disagree (Xing 2020, Huberich 2026), and the calculation is 1.3 eV under their mean. The barrier for holes failed its check, mostly through doubtful measurements that it missed by up to 2.8 eV, as from WSe₂ into SnS₂ (Zribi 2019). It was 0.4 to 0.5 eV too small into BN from three dichalcogenides (Ulstrup 2019, Sushko 2020, Magorrian 2022), and 0.4 too large from MoSe₂ into PbI₂ (Xiao 2020). From WS₂ into GaS it is 0.97 eV, against 0.58 for stoichiometric GaS and 0.92 for a sulphur-poor film (Lu 2021). The least change below is a guess from those misses. No binding energy was checked.", "properties": {"barrier for electrons": {"bar": "unchecked", "least_change_taken_as_resolved": "0.6 eV"}}, "failed": {"barrier for holes": "an error in a change of 1.12 eV, against a bar of 0.35 and 1.07 for predicting no change, mostly through three doubtful measurements among nine"}}, "first": {"name": "PtO2", "formula": "PtO2", "structure_type": "octahedra, like CdI₂", "edges_against_the_facing_vacuum_eV": {"r2SCAN": {"valence": -7.327, "conduction": -5.218}, "HSE06": {"valence": -8.311, "conduction": -4.88}, "HSE06_with_spin_orbit_shift": {"valence": -8.285, "conduction": -4.856}}, "edges_in_this_cell's_zone": ["0.32 Å⁻¹ from Γ", "0.78 Å⁻¹ from Γ"], "gap_eV": 3.429, "least_direct_gap_eV": 3.854, "vacuum_rise_from_far_to_facing_side_eV": -0.0, "before_relaxing": {"symbols": ["O", "Pt", "O"], "cell": [[2.8886, 0.0, 0.0], [-1.4443, 2.501601, 0.0], [0.0, 0.0, 16.279529]], "positions": [[-0.0, 1.667734, 7.0], [0.0, 0.0, 8.139765], [1.4443, 0.833867, 9.279529]]}, "relaxed": {"symbols": ["O", "Pt", "O"], "cell": [[3.117202, 0.0, 0.0], [-1.558601, 2.699576, 0.0], [0.0, 0.0, 15.896351]], "positions": [[-0.0, 1.799717, 7.0], [-0.0, 0.0, 7.948176], [1.558601, 0.899859, 8.896351]]}}, "second": {"name": "GaSe", "formula": "GaSe", "structure_type": "like GaSe, with pairs of bonded cations", "edges_against_the_facing_vacuum_eV": {"r2SCAN": {"valence": -6.069, "conduction": -3.491}, "HSE06": {"valence": -6.356, "conduction": -3.353}, "HSE06_with_spin_orbit_shift": {"valence": -6.333, "conduction": -3.35}}, "edges_in_this_cell's_zone": ["0.28 Å⁻¹ from Γ", "Γ"], "gap_eV": 2.983, "least_direct_gap_eV": 3.05, "vacuum_rise_from_far_to_facing_side_eV": 0.0, "before_relaxing": {"symbols": ["Se", "Ga", "Ga", "Se"], "cell": [[3.7268, 0.0, 0.0], [-1.8634, 3.227503, 0.0], [0.0, 0.0, 18.655148]], "positions": [[0.0, 2.151669, 7.0], [0.0, 0.0, 8.107574], [0.0, 0.0, 10.547574], [0.0, 2.151669, 11.655148]]}, "relaxed": {"symbols": ["Se", "Ga", "Ga", "Se"], "cell": [[3.751026, 0.0, 0.0], [-1.875513, 3.248484, 0.0], [0.0, 0.0, 18.760122]], "positions": [[-0.0, 2.165656, 7.0], [-0.0, 0.0, 8.164081], [-0.0, 0.0, 10.596041], [-0.0, 2.165656, 11.760122]]}}, "alignment": "type II, with electrons in PtO₂ and holes in GaSe, 1.63 eV apart", "barriers_from_first_into_second_eV": {"electron": 1.349, "hole": -1.795}, "stack": {"principal_strains": [[0.0006, 0.0006], [-0.0006, -0.0006]], "spacing_A": 3.056, "rigid_binding_meV_per_A2": 14.97, "rise_of_second_sheet_by_the_dipole_eV": -0.158, "before_relaxing": {"symbols": ["O", "Pt", "O", "O", "Pt", "O", "O", "Pt", "O", "O", "Pt", "O", "O", "Pt", "O", "O", "Pt", "O", "O", "Pt", "O", "O", "Pt", "O", "O", "Pt", "O", "O", "Pt", "O", "O", "Pt", "O", "O", "Pt", "O", "O", "Pt", "O", "Se", "Ga", "Ga", "Se", "Se", "Ga", "Ga", "Se", "Se", "Ga", "Ga", "Se", "Se", "Ga", "Ga", "Se", "Se", "Ga", "Ga", "Se", "Se", "Ga", "Ga", "Se", "Se", "Ga", "Ga", "Se", "Se", "Ga", "Ga", "Se", "Se", "Ga", "Ga", "Se"], "cell": [[11.246157, 0.0, 0.0], [-5.623079, 9.739458, 0.0], [0.0, 0.0, 23.644473]], "positions": [[-1.297634, 7.74162, 7.0], [-2.595267, 8.990269, 7.948176], [-3.027811, 7.242161, 8.896351], [1.730178, 6.992431, 7.0], [0.432544, 8.241079, 7.948176], [0.0, 6.492971, 8.896351], [4.757989, 6.243242, 7.0], [3.460356, 7.49189, 7.948176], [3.027812, 5.743782, 8.896351], [7.785801, 5.494053, 7.0], [6.488168, 6.742701, 7.948176], [6.055623, 4.994593, 8.896351], [-0.432545, 4.744864, 7.0], [-1.730178, 5.993512, 7.948176], [-2.162722, 4.245404, 8.896351], [2.595267, 3.995675, 7.0], [1.297633, 5.244323, 7.948176], [0.865089, 3.496215, 8.896351], [5.623078, 3.246486, 7.0], [4.325445, 4.495134, 7.948176], [3.892901, 2.747026, 8.896351], [8.65089, 2.497297, 7.0], [7.353257, 3.745945, 7.948176], [6.920712, 1.997837, 8.896351], [0.432544, 1.748108, 7.0], [-0.865089, 2.996756, 7.948176], [9.948524, 1.248648, 8.896351], [3.460356, 0.998919, 7.0], [2.162723, 2.247567, 7.948176], [1.730178, 0.499459, 8.896351], [6.488167, 0.24973, 7.0], [5.190534, 1.498378, 7.948176], [-0.865089, 9.489728, 8.896351], [3.8929, 9.239998, 7.0], [8.218346, 0.749189, 7.948176], [2.162723, 8.740539, 8.896351], [-4.325445, 8.490809, 7.0], [0.0, 0.0, 7.948176], [5.190534, 7.99135, 8.896351], [-1.56436, 5.58081, 16.644473], [-3.438719, 6.662972, 15.480392], [-3.438719, 6.662972, 13.048432], [-1.56436, 5.58081, 11.884351], [2.184359, 5.58081, 16.644473], [0.31, 6.662972, 15.480392], [0.31, 6.662972, 13.048432], [2.184359, 5.58081, 11.884351], [5.933079, 5.58081, 16.644473], [4.058719, 6.662972, 15.480392], [4.058719, 6.662972, 13.048432], [5.933079, 5.58081, 11.884351], [0.31, 2.334324, 16.644473], [-1.56436, 3.416486, 15.480392], [-1.56436, 3.416486, 13.048432], [0.31, 2.334324, 11.884351], [4.058719, 2.334324, 16.644473], [2.18436, 3.416486, 15.480392], [2.18436, 3.416486, 13.048432], [4.058719, 2.334324, 11.884351], [7.807438, 2.334324, 16.644473], [5.933079, 3.416486, 15.480392], [5.933079, 3.416486, 13.048432], [7.807438, 2.334324, 11.884351], [-3.438719, 8.827296, 16.644473], [0.31, 0.17, 15.480392], [0.31, 0.17, 13.048432], [-3.438719, 8.827296, 11.884351], [0.31, 8.827296, 16.644473], [4.058719, 0.17, 15.480392], [4.058719, 0.17, 13.048432], [0.31, 8.827296, 11.884351], [4.058719, 8.827296, 16.644473], [7.807438, 0.17, 15.480392], [7.807438, 0.17, 13.048432], [4.058719, 8.827296, 11.884351]]}, "relaxed": {"symbols": ["O", "Pt", "O", "O", "Pt", "O", "O", "Pt", "O", "O", "Pt", "O", "O", "Pt", "O", "O", "Pt", "O", "O", "Pt", "O", "O", "Pt", "O", "O", "Pt", "O", "O", "Pt", "O", "O", "Pt", "O", "O", "Pt", "O", "O", "Pt", "O", "Se", "Ga", "Ga", "Se", "Se", "Ga", "Ga", "Se", "Se", "Ga", "Ga", "Se", "Se", "Ga", "Ga", "Se", "Se", "Ga", "Ga", "Se", "Se", "Ga", "Ga", "Se", "Se", "Ga", "Ga", "Se", "Se", "Ga", "Ga", "Se", "Se", "Ga", "Ga", "Se"], "cell": [[11.246157, 0.0, 0.0], [-5.623079, 9.739458, 0.0], [0.0, 0.0, 23.719089]], "positions": [[-1.298518, 7.740413, 7.010035], [-2.597097, 8.989735, 7.958685], [-3.027174, 7.238942, 8.908207], [1.730388, 6.996561, 7.008211], [0.432545, 8.24108, 7.9608], [0.002261, 6.493842, 8.910284], [4.760174, 6.24818, 7.003325], [3.462419, 7.493375, 7.955829], [3.034886, 5.743927, 8.896216], [7.78984, 5.492388, 7.006579], [6.489874, 6.742547, 7.953786], [6.056718, 4.988115, 8.890663], [-0.431881, 4.743749, 7.009344], [-1.729452, 5.992536, 7.960929], [-2.164924, 4.241816, 8.906349], [2.591588, 3.997013, 7.002775], [1.2982, 5.245636, 7.956206], [0.867347, 3.501401, 8.904143], [5.624985, 3.243324, 7.0], [4.326011, 4.495416, 7.943353], [3.890508, 2.751393, 8.888172], [8.654839, 2.492497, 7.007707], [7.354533, 3.742762, 7.95083], [6.913354, 1.994358, 8.898033], [0.428139, 1.745901, 7.008643], [-0.865026, 2.995649, 7.959656], [9.946827, 1.247655, 8.910816], [3.454955, 0.995841, 7.004734], [2.159695, 2.247794, 7.951171], [1.729779, 0.503751, 8.906626], [6.489106, 0.247196, 7.007623], [5.188615, 1.496657, 7.94954], [-0.869728, 9.4919, 8.905116], [3.894597, 9.241666, 7.009426], [8.218944, 0.747516, 7.95823], [2.163028, 8.738906, 8.908891], [-4.326914, 8.492093, 7.008688], [-0.000477, -0.000129, 7.961452], [5.195531, 7.987117, 8.906072], [-1.564971, 5.58083, 16.719089], [-3.43806, 6.665232, 15.555297], [-3.435679, 6.665585, 13.124834], [-1.563395, 5.582978, 11.955558], [2.183647, 5.58075, 16.717985], [0.309192, 6.665415, 15.555308], [0.308618, 6.663459, 13.124977], [2.177788, 5.578636, 11.963413], [5.932241, 5.581403, 16.717348], [4.057465, 6.665688, 15.5552], [4.057325, 6.666091, 13.1243], [5.930346, 5.586937, 11.967943], [0.309464, 2.333948, 16.718148], [-1.563403, 3.419343, 15.554958], [-1.562519, 3.417596, 13.123359], [0.310036, 2.329097, 11.954501], [4.058387, 2.334227, 16.717129], [2.183735, 3.418198, 15.555284], [2.18158, 3.415422, 13.124476], [4.061259, 2.328838, 11.970242], [7.8075, 2.334645, 16.717753], [5.933669, 3.418788, 15.555628], [5.936106, 3.416665, 13.125275], [7.814389, 2.338177, 11.960067], [-3.439665, 8.827486, 16.718669], [0.309792, 0.171509, 15.554574], [0.310197, 0.169655, 13.121726], [-3.439038, 8.824848, 11.954997], [0.309844, 8.827664, 16.718811], [4.058524, 0.170631, 15.555279], [4.060089, 0.166122, 13.124822], [0.312595, 8.826233, 11.95642], [4.058125, 8.827769, 16.718175], [7.807036, 0.172212, 15.554832], [7.809119, 0.168809, 13.122739], [4.055598, 8.829611, 11.952508]]}}, "run_times": ["r²SCAN+rVV10 relaxation of a free sheet in VASP, on 10×10 k-points (3 atoms): 198 s on 16 vCPUs (Intel Xeon).", "r²SCAN and HSE06 bands of a free sheet in VASP, on 18×18 k-points (3 atoms): 1,170 s on 16 vCPUs (Intel Xeon).", "r²SCAN bands of a free sheet with spin–orbit coupling in VASP, on 36×36 k-points (3 atoms): 589 s on 16 vCPUs (AMD EPYC).", "r²SCAN+rVV10 relaxation of a free sheet in VASP, on 9×9 k-points (4 atoms): 320 s on 16 vCPUs (AMD EPYC).", "r²SCAN and HSE06 bands of a free sheet in VASP, on 12×12 k-points (4 atoms): 232 s on 16 vCPUs (AMD EPYC).", "r²SCAN bands of a free sheet with spin–orbit coupling in VASP, on 24×24 k-points (4 atoms): 278 s on 16 vCPUs (AMD EPYC).", "r²SCAN+rVV10 search for the stack's spacing in VASP, on 2×2 k-points (75 atoms): 1,789 s on 16 vCPUs (AMD EPYC).", "r²SCAN+rVV10 relaxation of the stack in VASP, on 2×2 k-points (75 atoms): 1,529 s on 16 vCPUs (AMD EPYC).", "r²SCAN+rVV10 energy and dipole of the stack in VASP, on 2×2 k-points (75 atoms): 1,855 s on 16 vCPUs (AMD EPYC).", "r²SCAN+rVV10 energy and dipole of the stack's lower sheet in VASP, on 2×2 k-points (39 atoms): 496 s on 16 vCPUs (AMD EPYC).", "r²SCAN+rVV10 energy and dipole of the stack's upper sheet in VASP, on 2×2 k-points (36 atoms): 728 s on 16 vCPUs (Intel Xeon)."]}